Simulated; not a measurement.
{"material": "amorphous Si₉₅Ti₅ oxide", "nominal_atomic_percent": {"O": 66.67, "Si": 31.67, "Ti": 1.67}, "how_its_cells_were_made": "The learned potential PET-MAD-S 1.6 cooled 6 melts of about 99 atoms (starting temperature 4300 to 4500 K) at 95 to 99 K/ps, with its pressure corrected to DFT's, to 45% of their starting temperature, and then to 300 K in a few ps. VASP, in r²SCAN+rVV10 without spin, then relaxed each glass's atoms and volume at 0 K. Springs kept the hot anions from pairing. So fast a quench leaves more disorder than a real glass has, and the composition may really crystallise or unmix.", "cell": "Number 5 of 6. One cell's values scatter about the glass's.", "atoms_in_the_cell": {"O": 66, "Si": 32, "Ti": 1}, "structure": {"method": "A learned potential's quench, last relaxed in r²SCAN+rVV10 by our DFT code.", "cubic_cell_side_angstrom": 11.548, "positions_angstrom": {"O": [[4.44, 0.78, 0.92], [5.49, 3.83, 6.81], [2.21, 7.1, 1.32], [3.92, 4.45, 8.94], [2.3, 3.15, 10.08], [4.83, 6.86, 7.24], [7.54, 10.45, 1.12], [4.64, 2.27, 4.85], [1.63, 7.63, 8.23], [2.72, 10.44, 1.83], [7.33, 5.8, 6.91], [5.88, 9.11, 6.24], [9.11, 7.53, 2.65], [4.42, 9.93, 11.41], [6.39, 8.24, 10.84], [1.38, 5.05, 8.38], [6.53, 0.63, 10.89], [0.03, 6.47, 3.24], [2.9, 0.91, 3.28], [1.37, 9.12, 11.2], [10.91, 6.49, 9.08], [6.62, 10.02, 3.72], [6.45, 2.52, 1.2], [11.17, 8.99, 3.39], [2.46, 5.48, 3.85], [9.27, 7.63, 7.49], [11.38, 3.04, 6.43], [8.63, 7.13, 10.05], [8.68, 1.19, 0.7], [11.2, 7.72, 1.0], [1.8, 7.67, 4.91], [1.96, 2.57, 4.92], [0.44, 5.41, 5.51], [10.35, 9.05, 9.41], [6.32, 5.83, 9.51], [8.67, 3.03, 2.59], [9.24, 10.65, 3.06], [4.07, 7.35, 11.16], [2.02, 10.18, 8.89], [0.86, 0.67, 6.57], [9.78, 4.04, 4.62], [8.81, 11.01, 10.22], [1.3, 6.56, 10.63], [4.39, 5.99, 2.13], [2.21, 10.19, 4.41], [6.74, 7.55, 4.12], [9.82, 5.11, 6.97], [0.4, 11.4, 3.01], [2.37, 0.0, 11.07], [11.47, 11.18, 10.24], [3.08, 9.14, 6.63], [4.59, 8.88, 8.94], [3.5, 3.44, 2.84], [7.84, 5.34, 3.32], [0.51, 9.61, 6.88], [6.9, 8.12, 8.35], [2.27, 2.74, 7.45], [10.55, 10.91, 5.24], [10.25, 11.24, 7.9], [9.03, 6.83, 5.12], [4.31, 8.62, 4.29], [4.88, 2.74, 10.73], [5.01, 4.85, 4.42], [7.15, 3.29, 4.78], [7.3, 0.8, 2.92], [3.5, 4.9, 0.08]], "Si": [[8.36, 3.93, 3.89], [5.6, 3.54, 5.23], [5.56, 1.65, 0.15], [1.18, 6.28, 4.37], [3.87, 4.97, 3.28], [2.01, 11.13, 3.12], [3.26, 2.3, 3.98], [10.74, 7.67, 2.56], [3.5, 11.06, 0.56], [7.06, 7.27, 9.73], [10.76, 4.41, 5.86], [10.72, 10.52, 3.68], [7.92, 11.52, 11.47], [10.17, 10.66, 9.42], [11.31, 11.02, 6.66], [1.1, 7.65, 0.27], [2.88, 8.86, 5.02], [0.95, 6.45, 9.06], [9.78, 7.61, 9.02], [7.8, 1.92, 1.86], [5.9, 8.85, 4.61], [7.66, 10.79, 2.73], [1.39, 10.5, 10.34], [5.46, 8.33, 7.63], [3.56, 6.36, 0.77], [2.38, 3.83, 8.59], [4.84, 8.64, 10.56], [8.15, 6.85, 3.78], [8.82, 6.34, 6.65], [1.22, 2.23, 6.31], [3.74, 3.82, 10.5], [1.83, 9.13, 7.68]], "Ti": [[5.76, 5.39, 7.77]]}}, "density": {"method": "The volume that VASP's r²SCAN+rVV10 gave after the learned potential's quench.", "known_error": "It was 4% from the measured density (root mean square) in 45 oxide glasses and dense films.", "caution": "Some of these results are doubtful; see the notes after them.", "g_per_cm3": 2.16, "notes_on_the_results": {"caution": ["In this cell, 10% of the volume lies over 2.2 Å from any atom, where another cell of this glass has 4%. Such holes can put the density, the conductivity and the dielectric constants far under a dense film's."]}}, "thermal_conductivity": {"method": "Calculated by the harmonic theory of Allen and Feldman, in r²SCAN+rVV10 without spin, by our plane-wave PAW DFT code. That relaxed the cell's atoms again at its volume, to 0.003 eV/Å, and found its force constants by perturbation theory, at 500 eV and Γ. They were interpolated to 4×4×4 wavevectors, with the long-ranged forces of the Born charges. A mode's diffusivity sums its couplings to the others by the heat flux, and we gave that sum's delta function a Gaussian's standard deviation of 1.5 meV, which is four spacings of the lower half of the modes. The modes have Bose–Einstein statistics, and the structure is frozen at every temperature. Anharmonicity, the long free paths of sound waves, any electrons' heat and a film's interfaces are left out.", "known_error": "It usually reads low, and it failed its check on films. For about 55 bulk oxide glasses at room temperature, it gave a median 0.8 of the measured value, and 0.65 to 1.1 for eight in ten. About a quarter of those were measured as diffusivities, which we multiplied by our own heat capacities. For 19 oxide and nitride films the median was 0.8 too, but that range was 0.5 to 1.6, and it predicted the changes between one laboratory's films no better than assuming none. In–Zn and In–Ga–Zn oxides read 0.45 to 0.75, and no oxide of Hf or Zr could be checked. Other temperatures are nearly unchecked, and the cold values can be much lower still, as Si₃N₄'s was at 100 K.", "at_300_k_w_per_m_k": 0.881, "along_x_y_and_z_at_300_k_w_per_m_k": [0.929, 0.851, 0.863], "by_temperature_w_per_m_k": {"100 K": 0.438, "150 K": 0.609, "200 K": 0.729, "250 K": 0.815, "300 K": 0.881, "400 K": 0.972, "500 K": 1.03, "600 K": 1.07}}, "dielectric_response": {"method": "Perturbation theory in r²SCAN+rVV10 by our DFT code, on a shifted 2×2×2 mesh, with the ions' part from the harmonic modes at Γ. One soft mode can dominate that part in a cell.", "known_error": "These weren't themselves checked against measurements. In 356 oxide cells both constants were a median 2% above those of a method in VASP, whose static constant erred by about 25% against measured oxides. That one was 1.6 to 1.8 times too high for five of nine films with much La or Zr, and only 0.4 to 0.6 of the four highest measured constants, those of Nb₂O₅, SrTa₂O₆, LaLuO₃ and a bismuth borate.", "electronic_dielectric_constant": 2.13, "static_dielectric_constant": 3.77, "mean_born_charges_e": {"O": -1.6, "Si": 3.19, "Ti": 3.65}}, "run_times": ["r²SCAN+rVV10 relaxation, perturbation theory with a field and Allen–Feldman sums in our DFT code (99 atoms): 663 s on 16 vCPUs (AMD EPYC)."]}